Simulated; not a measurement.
{"formula": "ScAu2Zn2", "space_group": "P2_1/m", "property": "plasma frequency and Fermi velocity", "method": {"name": "r²SCAN", "program": "The DFT code and BoltzTraP2 26.3.1", "known_error": "In our tests on 28 metals, its plasma frequencies missed the measured ones by 13% in the median and were mostly too high, most of all in the magnets Fe and FeSn, at 1.7 and 2.6 times the measured."}, "notes": ["BoltzTraP2 interpolated the bands from 2440 irreducible k-points. The sums over the Fermi surface are at 300 K, without spin–orbit coupling. The plasma frequency is Drude's, unscreened. All electrons are taken to have one mean free path λ, which isn't calculated. Correlations that make electrons heavier are left out."], "values": {"plasma_frequency_eV": 4.45, "rms_fermi_velocity_1e5_m_per_s": 6.48, "resistivity_times_mean_free_path_1e-16_ohm_m2": 17.4, "lowest_plasma_frequency_eV": 3.27, "highest_plasma_frequency_eV": 5.14, "resistivity_times_mean_free_path_along_best_axis_1e-16_ohm_m2": 14.4, "resistivity_times_mean_free_path_along_worst_axis_1e-16_ohm_m2": 28.7}, "structure": {"cell": {"a": 4.815, "b": 4.851, "c": 7.542, "beta": 108.32}, "sites": [["Sc", "2e", 0.1003, 0.25, 0.296], ["Au", "2e", 0.6947, 0.25, 0.4822], ["Au", "2e", 0.8924, 0.25, 0.8962], ["Zn", "2e", 0.311, 0.25, 0.7014], ["Zn", "2e", 0.481, 0.25, 0.0754]], "relaxed_in": "r²SCAN", "starting_structure": "a calculated one from the Alexandria database"}, "ground_state": {"method": "r²SCAN", "program": "dft", "energy_above_hull_meV_per_atom": 48, "magnetic_order": "none"}, "notes_on_the_results": {"notes": ["The plasma frequency is 5.14 eV at 2° from a, 4.73 along b and 3.27 at 2° from the normal to the ab plane, with a root mean square of 4.45. On their own k-mesh, these sums have 0.30 states per eV and atom at the Fermi level.", "The resistivity times λ is 14.4 × 10⁻¹⁶ Ω m² along a, 14.6 along b and 28.7 normal to the ab plane, with a harmonic mean of 17.4."]}, "run_times": {"this_property": ["r²SCAN single point with band energies, 8 runs (10 atoms, 270 k-points): from 11 s (bands at 128 k-points) to 31 s (bands at 1,220 k-points) on 16 vCPUs (AMD EPYC), summing to 2.7 min.", "BoltzTraP2, band interpolation and Boltzmann transport, 4 runs (10 atoms, 5 bands): from 5 s (128 irreducible k-points) to 27 s (2,440 irreducible k-points) on 4 vCPUs (AMD EPYC), summing to 43 s.", "Together these used 47 vCPU-minutes."]}}